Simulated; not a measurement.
{"formula": "Ti3NiRh2Ga3", "space_group": "P-62m", "property": "Bader charges", "method": {"name": "r²SCAN, with Bader's analysis of the density", "program": "our DFT code", "known_error": "In our tests on over 100 crystals, our DFT code's and VASP's mean charges of an element differed by 0.01 e in the median, and by about 0.3 e at most, in perchlorates, where our DFT code's match a calculation with all the electrons."}, "notes": ["A Bader charge is not an oxidation state: in a salt it's usually smaller, and in an alloy it also counts how the atoms share the space.", "Our own script averages the atoms' charges, and gives any maximum of the density on a bond between two like atoms of a non-metal or metalloid to those atoms.", "Electrons between the atoms, as in an electride, count as an atom's unless the density has a maximum there."], "values": {"mean_charges_e": {"Ti": 1.44, "Ni": -0.86, "Rh": -1.53, "Ga": -0.14}, "mean_basin_volumes_Å3": {"Ti": 10.0, "Ni": 14.3, "Rh": 20.3, "Ga": 15.0}}, "structure": {"cell": {"a": 7.059, "c": 3.012}, "sites": [["Ti", "3f", 0.3852, 0, 0], ["Ni", "1a", 0, 0, 0], ["Rh", "2d", "1/3", "2/3", 0.5], ["Ga", "3g", 0.7295, 0, 0.5]], "relaxed_in": "r²SCAN", "starting_structure": "a calculated one from the Open Quantum Materials Database"}, "ground_state": {"method": "r²SCAN", "program": "our DFT code", "energy_above_hull_meV_per_atom": 0, "magnetic_order": "none"}, "run_times": {"this_property": ["Our DFT code, r²SCAN single point with Bader charges (9 atoms, 784 k-points): 39 s on 4 vCPUs (AMD EPYC)."]}}